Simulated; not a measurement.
{"formula": "KAg2NbBr8", "space_group": "P-1", "property": "relaxed structure and formation energy", "method": {"name": "r²SCAN+rVV10", "program": "dft"}, "notes": ["A learned potential took the relaxation's first steps, and DFT finished it. No distortion of lower symmetry was looked for, except any that an order of spins or orbitals brings, so the crystal may be unstable against one.", "The hull is built from a list of measured and predicted phases of these elements, in the same method. Most of those were relaxed by a learned potential and then loosely by DFT, which in a few left the potential's cell as it was.", "In our tests the cohesive energies of 22 transition metals missed by 0.4 eV per atom on average, and a compound carries its elements' errors in proportion.", "A label such as Br1 counts that element's sites, in the structure's order.", "Our list of phases has no other structure of this formula, so none was compared.", "r²SCAN+rVV10 puts Cu's and Ag's filled d levels too high, so such a compound's gap is typically 1 to 2 eV too narrow, and can close."], "caution": "Some of these results are doubtful; see the notes after them.", "structure": {"cell": {"a": 6.551, "b": 6.899, "c": 8.979, "alpha": 67.17, "beta": 80.88, "gamma": 77.86}, "sites": [["K", "1a", 0, 0, 0], ["Ag", "2i", 0.47, 0.4954, 0.8156], ["Nb", "1g", 0, 0.5, 0.5], ["Br", "2i", 0.0488, 0.5052, 0.7778], ["Br", "2i", 0.1303, 0.8498, 0.3667], ["Br", "2i", 0.3678, 0.2986, 0.4871], ["Br", "2i", 0.4736, 0.8233, 0.9068]], "relaxed_in": "r²SCAN+rVV10", "before_relaxation": {"source": "a calculated one from the Alexandria database", "space_group": "P-1", "cell": {"a": 6.751, "b": 7.754, "c": 9.256, "alpha": 66.71, "beta": 82.92, "gamma": 82.71}, "sites": [["K", "1a", 0, 0, 0], ["Ag", "2i", 0.4718, 0.5228, 0.8327], ["Nb", "1g", 0, 0.5, 0.5], ["Br", "2i", 0.083, 0.4716, 0.7746], ["Br", "2i", 0.1437, 0.8168, 0.3773], ["Br", "2i", 0.3429, 0.3339, 0.4627], ["Br", "2i", 0.449, 0.8077, 0.9322]]}}, "values": {"formation_energy_eV_per_atom": -0.926, "energy_above_hull_meV_per_atom": 61, "cohesive_energy_eV_per_atom": 3.08, "band_gap_eV": 0.4, "gap_is_direct": true, "least_direct_gap_eV": 0.4, "density_g_per_cm3": 4.5, "volume_Å3_per_atom": 30.36, "magnetic_order": "none", "dimensions_of_bonding": 3, "is_polar": false, "nearest_neighbours_Å": {"Nb–Br": 2.51, "Ag–Br": 2.62, "K–Br": 3.19}, "neighbours": {"K": "6 Br (2 at 3.19, 2 at 3.24 and 2 at 3.33 Å) [KBr₆ octahedron, angles 67 to 113°]", "Ag": "4 Br (1 at 2.62, 2 at 2.69 and 1 at 2.82 Å) [AgBr₄, with angles of 92 to 147°]", "Nb": "6 Br (2 at 2.51, 2 at 2.53 and 2 at 2.58 Å) [NbBr₆ octahedron]", "Br1": "1 Nb at 2.58 Å, 1 Ag at 2.82 Å (Nb–Br–Ag 113°) and 1 K at 3.33 Å", "Br2": "1 Nb at 2.51 Å and 1 K at 3.24 Å", "Br3": "1 Nb at 2.53 Å and 1 Ag at 2.69 Å (Nb–Br–Ag 104°)", "Br4": "2 Ag at 2.62 and 2.69 Å (80° apart) and 1 K at 3.19 Å"}, "shortest_distances_of_other_pairs_Å": {"Ag–Ag": 3.42}, "lowest_mixture_of_other_formulas": [{"formula": "KNbBr6", "space_group": "C2/c", "share_of_atoms": 0.667, "formation_energy_eV_per_atom": -1.262, "structure_is_by_analogy": true}, {"formula": "AgBr", "space_group": "Fm-3m", "share_of_atoms": 0.333, "formation_energy_eV_per_atom": -0.436, "structure_is_from": "the Materials Project"}], "energy_above_that_mixture_meV_per_atom": 61}, "notes_on_the_results": {"notes": ["With a gap as narrow as this crystal's, r²SCAN+rVV10 can put the wrong valley lowest, as it does in Ge.", "Through its 4 Br, Ag shares an edge with 1 Ag, and corners with 2 Nb. Through its 6 Br, Nb shares corners with 4 Ag. That count leaves out K.", "The formation energy is relative to bcc K, fcc Ag, bcc Nb and solid Br₂.", "No lower state came from starting with parallel or opposed spins.", "The band gap is direct, at the zone-boundary point k = (0.5, 0, 0.5). Here k is in the reciprocal axes of the conventional cell."], "on_the_method": {"known_error": "On compounds with a large volume per atom in our tests, it missed measured formation enthalpies by 0.06 eV per atom and volumes by 1.7% on average. Its competing phases and elements may have used any of our builds. Put on one zero, their energies agreed within 0.13 meV per atom in nine of ten, but about one magnetic run in fifty ended in another state."}}, "run_times": {"relaxation_and_ground_state": ["The learned potential PET-MAD, first guess at the structure, which DFT may not use (12 atoms): 12 s on 4 vCPUs (Intel Xeon).", "r²SCAN+rVV10 single point, 4 runs (12 atoms): from 11 s (120 k-points) to 22 s (144 k-points) on 16 vCPUs (Intel Xeon), summing to 62 s.", "r²SCAN+rVV10 single point (12 atoms, 45 k-points, light settings): 14 s on 4 vCPUs (Intel Xeon).", "r²SCAN+rVV10 relaxation, 2 runs (12 atoms): 13 s (60 k-points, 2 steps) and 19 s (48 k-points, 10 steps) on 16 vCPUs (Intel Xeon).", "r²SCAN+rVV10 single point with band energies, 2 runs (12 atoms, 72 k-points): 9 s (bands at 7 k-points) and 17 s (bands at 204 k-points) on 16 vCPUs (Intel Xeon).", "Together these used 34 vCPU-minutes."]}}